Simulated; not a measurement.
{"formula": "Ra2DyCu2CoO7", "space_group": "Pmmm", "property": "magnetic ground state among collinear orders", "method": {"name": "r²SCAN+U (U = 2.3 eV on Co)", "program": "our DFT code", "known_error": "On oxides and halides with a U in our tests, it told rightly whether a magnet has a net moment or is an antiferromagnet in 158 of 184, missed measured ordered moments by 0.3 μB on average, and gave an order to 10 of 11 that really have none."}, "notes": ["The moments are spins alone, and a site's is that within a sphere whose radius is about 0.4 of its atom's shortest bond.", "A label such as O4 counts that element's sites, in the structure's order.", "Nearly all the compounds of Ra from which the hull is built are copies of like elements' compounds, so a missing competing phase is likelier than usual.", "Dy is calculated as trivalent, with its 4f electrons held in the core, so their moment and levels are left out. Its PAW file is pslibrary's, regenerated with an added f projector that was set by agreement with VASP.", "r²SCAN binds monovalent Cu in oxides too weakly against divalent Cu and the metal, by about 0.1 eV for each Cu atom in our test against measurement. So it makes Cu₂O unstable against CuO and Cu, though the real one is stable."], "caution": "Some of these results are doubtful; see the notes after them.", "values": {"magnetic_order_without_4f_moments": "antiferromagnetic", "kind_of_order_is_decided_in_this_method": true, "net_moment_without_4f_moments_μB_per_formula_unit": 0.0, "site_moments_without_4f_moments_μB": {"Cu": [0.49, -0.49], "Co": [1.69, -1.69], "O4": [0.07, -0.07]}, "list_of_orders": [{"order": "the ground state's order (spins opposed in all of the Co–Co pairs at 3.86 Å, all at 3.89 Å and all at 12.11 Å)", "energy_meV_per_magnetic_atom": -70}, {"order": "spins opposed in all of the Co–Co pairs at 3.86 Å, all at 3.89 Å and none at 12.11 Å", "energy_meV_per_magnetic_atom": -56}, {"order": "parallel spins (0.2 μB on only half of the Cu)", "energy_meV_per_magnetic_atom": -3.0}, {"order": "spins opposed in none of the Co–Co pairs at 3.86 Å, none at 3.89 Å and all at 12.11 Å (0.2 μB on Cu)", "energy_meV_per_magnetic_atom": -2.6}, {"order": "parallel spins (0.1 μB on Cu)", "energy_meV_per_magnetic_atom": 0}]}, "structure": {"cell": {"a": 3.877, "b": 3.877, "c": 12.102}, "sites": [["Ra", "2q", 0, 0, 0.3118], ["Dy", "1a", 0, 0, 0], ["Cu", "2t", 0.5, 0.5, 0.1288], ["Co", "1h", 0.5, 0.5, 0.5], ["O", "1d", 0.5, 0, 0.5], ["O", "2r", 0, 0.5, 0.1173], ["O", "2s", 0.5, 0, 0.1166], ["O", "2t", 0.5, 0.5, 0.3516]], "relaxed_in": "r²SCAN+U (U = 2.3 eV on Co)", "starting_structure": "a guess, made by putting other elements into another crystal's structure, with its cell estimated from like compounds, by learned potentials and a fit to DFT's volumes"}, "ground_state": {"method": "r²SCAN+U", "program": "our DFT code", "energy_above_hull_meV_per_atom": 28}, "notes_on_the_results": {"notes": ["By their coarse meshes of k-points, the list's energies can be several meV off.", "Spins are opposed in all of the Co–Co pairs at 3.88 Å and in none at 5.48 Å. The spins form alternating (111) layers, 2.7 Å apart. The pairs that O bridges at over 140° are Co–O–Co at 3.88 Å (180°), all opposed; and Cu–O–Cu at 3.88 Å (171 to 172°), all opposed.", "This is the lowest state found from 18 collinear starts. The list's distances and energies, per Co, are from rougher runs with fewer k-points, on the structure relaxed from parallel spins. With the two compared states relaxed and with the full k-points, this state lies 89 meV per Co below the state that is the list's zero. The list leaves out further states, from −62 up.", "The electrons with a U may settle in several states, and this is the lowest that a search found in this cell. The orbitals with a U have less symmetry than the starting structure, and the atoms were free to follow. A run that starts from free atoms' orbitals, with high parallel spins, ends instead in a metal. Before DFT's relaxation, which may have begun from a structure that a learned potential had relaxed, that lies 6 meV per atom above the lowest state that a search of the orbitals finds.", "Its bands and formation energy have no values with spin–orbit coupling, since VASP, which has to add it for this crystal, doesn't find our DFT code's moments in r²SCAN+U.", "The crystal has moments on Cu, which has no U, and in our tests on such compounds the gap in r²SCAN+U was typically a third of HSE06's."]}}